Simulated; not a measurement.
{"formula": "Li2Ba4Cd3As6", "space_group": "Cmcm", "property": "orbital make-up of the electronic states", "method": {"name": "r²SCAN+rVV10, with Löwdin's projections of the states", "program": "our DFT code", "known_error": "In our tests on 61 crystals, our DFT code and VASP agreed within 0.05 eV on a centre and 1 point on a share nine times in ten, but another choice of orbitals often changes a share by 10 to 60% of itself, and typically moves a centre by 0.1 eV, or by 0.3 for an early metal's d and 0.7 for a metal's p."}, "notes": ["Our DFT code projects the states on free atoms' orbitals, made orthogonal by Löwdin's method, and our own script averages over energy, so counts and shares are approximate.", "A shell's centre is the mean energy of the middle 80% of its filled states, over all its element's atoms, and its marks are the means around their 10% and 90% points. Its count includes its share of the bonds, so a formally empty shell has one too.", "In our tests against measurement (in arXiv:1505.05245 and arXiv:2007.11150), r²SCAN put the d states of Zn and Cd 1.6 to 3.2 eV too high.", "Energies are from the valence-band top, and states are counted down to −17 eV. A shell may have gaps between its marks, so its centre is a mean and needn't be a level. Weight in a distant band can pull a mark far out, and the centre too.", "The shares of the highest filled and the lowest empty state are means over any states that are degenerate with them. Those within 0.3 eV can differ, since a flatter band nearby can outweigh that state.", "The rest of the states lies in shells that aren't named, such as most elements' outer s, or in no orbital, as between the atoms. Most metals' empty p shells aren't projected on, so their neighbours' counts and shares take in part of that weight.", "The empty d shell of Ba is projected on for the shares, and not for the counts.", "The d shell of Ba is wide enough to take in part of the neighbours' states, so its weight in the filled states can be too high.", "These states are calculated without spin–orbit coupling, which would split Ba 5p."], "caution": "The crystal's structure or ground state is in some doubt; see the notes after the results.", "values": {"filled_shells": {"Ba 5p": {"electrons_per_atom": 6.0, "centre_eV": -13.31, "lower_mark_eV": -13.7, "upper_mark_eV": -12.4}, "Cd 4d": {"electrons_per_atom": 10.0, "centre_eV": -8.77, "lower_mark_eV": -9.3, "upper_mark_eV": -8.3}, "As 4s": {"electrons_per_atom": 1.8, "centre_eV": -10.09, "lower_mark_eV": -11.9, "upper_mark_eV": -7.4}, "As 4p": {"electrons_per_atom": 4.7, "centre_eV": -1.96, "lower_mark_eV": -4.5, "upper_mark_eV": -0.7}}, "shares_within_0.3_eV_of_the_valence_band_top_percent": {"As 4p": 81, "Ba 5d": 14, "Cd 4d": 1, "the rest": 4}, "shares_within_0.3_eV_of_the_conduction_band_bottom_percent": {"Ba 5d": 37, "As 4p": 29, "As 4s": 10, "the rest": 24}, "shares_of_the_highest_filled_state_percent": {"As 4p": 86, "Ba 5d": 9, "Cd 4d": 1, "the rest": 3}, "shares_of_the_lowest_empty_state_percent": {"Ba 5d": 31, "As 4p": 23, "As 4s": 14, "the rest": 31}}, "structure": {"cell": {"a": 4.599, "b": 20.322, "c": 17.131}, "sites": [["Li", "4c", 0, 0.0639, 0.25], ["Li", "4c", 0, 0.3505, 0.25], ["Ba", "8f", 0, 0.3268, 0.5696], ["Ba", "8f", 0, 0.4836, 0.1217], ["Cd", "4c", 0, 0.2041, 0.25], ["Cd", "8f", 0, 0.1488, 0.6235], ["As", "4c", 0, 0.6201, 0.25], ["As", "4c", 0, 0.9319, 0.25], ["As", "8f", 0, 0.0606, 0.0129], ["As", "8f", 0, 0.2809, 0.1177]], "relaxed_in": "r²SCAN+rVV10", "starting_structure": "a calculated one from the Materials Project"}, "ground_state": {"method": "r²SCAN+rVV10", "program": "our DFT code", "energy_above_hull_meV_per_atom": 0, "magnetic_order": "none"}, "notes_on_the_results": {"notes": ["The highest energy at which Ba 5p holds most of the states is −12.89 eV, and the next band begins 1.45 eV above that.", "The remaining notes are on the crystal's structure and ground state.", "At its size, the gap in r²SCAN+rVV10 is typically 20 to 40% too narrow, by our tests, and can be under half the real one."]}, "run_times": {"this_property": ["Our DFT code, r²SCAN+rVV10 single point with density of states, 2 runs (30 atoms, 147 k-points, 676-point k-mesh for the density of states): 5.8 to 6.5 min each on 16 vCPUs (AMD EPYC).", "Of these, the runs added for the analysis of the shells (methods run: r²SCAN+rVV10) used 93 vCPU-minutes.", "Of these, the runs added for the analysis of the band edges (methods run: r²SCAN+rVV10) used 1.7 vCPU-hours.", "A calculation may also rest on runs that weren't added for it."]}}